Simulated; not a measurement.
{"formula": "LaNb7O19", "space_group": "P321", "property": "piezoelectric response", "method": {"name": "r²SCAN, from the Berry phases and stresses of strained cells, the Born charges and the vibrations at Γ, at 0 K", "program": "dft", "known_error": "In our tests of r²SCAN on three crystals like wurtzite, d₃₃ was 2 to 20% from the measured one, and a soft crystal's coefficients, or those whose electrons' and atoms' parts largely cancel, can be much further off."}, "notes": ["The coefficients are the independent ones of one domain, in Voigt's notation, with x along a and y in the plane of a and b. e is for a held strain, and d for a free crystal.", "The remaining notes are on the crystal's structure and ground state.", "The gap in r²SCAN is typically 20 to 30% too narrow, by our tests."], "values": {"largest_longitudinal_e_C_per_m2": null, "largest_longitudinal_d_pC_per_N": null, "largest_shear_d_pC_per_N": null, "size_of_hydrostatic_d_pC_per_N": null, "largest_longitudinal_g_mV_m_per_N": null, "largest_thickness_coupling_k2_percent": null, "largest_shear_thickness_coupling_k2_percent": null, "largest_clamped_film_e31f_C_per_m2": null, "largest_harvesting_figure_GPa": null, "e_C_per_m2": null, "d_pC_per_N": null}, "structure": {"cell": {"a": 6.254, "c": 20.111}, "sites": [["La", "2d", "1/3", "2/3", 0.1537], ["Nb", "2d", "1/3", "2/3", 0.8414], ["Nb", "3e", 0.6448, 0, 0], ["Nb", "3f", 0.3591, 0, 0.5], ["Nb", "6g", 0.0004, 0.3591, 0.3124], ["O", "2d", "1/3", "2/3", 0.0226], ["O", "2d", "1/3", "2/3", 0.2854], ["O", "2d", "1/3", "2/3", 0.5111], ["O", "2d", "1/3", "2/3", 0.6821], ["O", "3e", 0.2429, 0, 0], ["O", "3f", 0.7569, 0, 0.5], ["O", "6g", -0.0002, 0.7545, 0.6928], ["O", "6g", 0.0349, 0.4132, 0.4032], ["O", "6g", 0.0537, 0.4287, 0.7908], ["O", "6g", 0.0575, 0.6207, 0.9058]], "relaxed_in": "r²SCAN", "starting_structure": "a measured one from the Crystallography Open Database"}, "ground_state": {"method": "r²SCAN", "program": "dft", "energy_above_hull_meV_per_atom": 0, "magnetic_order": "none"}, "notes_on_the_results": {"notes": ["No reliable coefficients were found. With the atoms free, the lowest eigenvalue of the elastic constants, which counts a shear's constant twice, is −94.6 GPa, and still −84.6 GPa with the vibrations and strains stiffened by their likely error, so in this method the structure is mechanically unstable. The lowest eigenvalue belongs to the strain ε₆, with x along a and y in the plane of a and b. What the strained cells gave in r²SCAN follows. Those numbers are for a cell that is held in this shape, and don't count as results. Elastic constants, with the atoms free and no field: C₁₁ = 170, C₁₂ = 265, C₁₃ = 91.8, C₃₃ = 373, C₄₄ = 72.1 and C₁₄ = 0.7 GPa. Piezoelectric stress coefficients, with x along a and y in the plane of a and b: e₁₁ = −3.78 and e₁₄ = −0.39 C/m²."]}, "run_times": {"this_property": ["r²SCAN DFPT Γ-point phonons, permittivity and Born charges with their ground state (54 atoms, 36 k-points, 36-point k-mesh for the field's response in a reduced basis): 14 min on one H100 GPU.", "r²SCAN single point with Berry-phase polarisation, 5 runs (54 atoms, 32 k-points): 1.8 to 4.0 min each on 16 vCPUs, summing to 14 min.", "Together these used 3.6 vCPU-hours and 14 min of an H100."]}}